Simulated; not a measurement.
{"formula": "Pd5CuAl6", "space_group": "Cmmm", "property": "orbital make-up of the electronic states", "method": {"name": "r²SCAN, with Löwdin's projections of the states", "program": "our DFT code", "known_error": "In our tests on 61 crystals, our DFT code and VASP agreed within 0.05 eV on a centre and 1 point on a share nine times in ten, but another choice of orbitals often changes a share by 10 to 60% of itself, and typically moves a centre by 0.1 eV, or by 0.3 for an early metal's d and 0.7 for a metal's p."}, "notes": ["Our DFT code projects the states on free atoms' orbitals, made orthogonal by Löwdin's method, and our own script averages over energy, so counts and shares are approximate.", "A shell's centre is the mean energy of the middle 80% of its filled states, over all its element's atoms, and its marks are the means around their 10% and 90% points. Its count includes its share of the bonds, so a formally empty shell has one too.", "Energies are from the Fermi level, and states are counted down to −12 eV, or −17 for Al 3p. A shell may have gaps between its marks, so its centre is a mean and needn't be a level. Weight in a distant band can pull a mark far out, and the centre too.", "Densities of states are of both spins, and are converged to about 5%, except beside narrow peaks and in dips. Those at the Fermi level are averaged over about 0.1 eV, so beside a steep edge they take in its tail.", "The rest of the states lies in shells that aren't named, such as most elements' outer s, or in no orbital, as between the atoms. Most metals' empty p shells aren't projected on, so their neighbours' counts and shares take in part of that weight."], "structure": {"cell": {"a": 4.288, "b": 12.867, "c": 6.093}, "sites": [["Pd", "2a", 0, 0, 0], ["Pd", "4i", 0, 0.3329, 0], ["Pd", "4j", 0, 0.3335, 0.5], ["Cu", "2d", 0, 0, 0.5], ["Al", "4l", 0, 0.5, 0.2536], ["Al", "8n", 0, 0.1652, 0.2515]], "relaxed_in": "r²SCAN", "starting_structure": "a calculated one from the Alexandria database"}, "values": {"filled_shells": {"Pd 4d": {"electrons_per_atom": 9.4, "centre_eV": -4.22, "lower_mark_eV": -6.2, "upper_mark_eV": -2.4}, "Cu 3d": {"electrons_per_atom": 9.7, "centre_eV": -3.87, "lower_mark_eV": -5.1, "upper_mark_eV": -2.9}, "Al 3p": {"electrons_per_atom": 2.2, "centre_eV": -4.36, "lower_mark_eV": -8.2, "upper_mark_eV": -0.8}}, "states_at_the_fermi_level_per_eV_per_atom": 0.26, "mean_states_per_eV_per_atom_in_ranges_from_the_fermi_level": {"−1.5 to 0 eV": 0.37, "−0.3 to 0 eV": 0.27, "0 to 0.3 eV": 0.24, "0 to 1.5 eV": 0.2}, "shares_at_the_fermi_level_percent": {"Al 3p": 50, "Pd 4d": 27, "Cu 3d": 2, "the rest": 20}, "states_at_the_fermi_level_per_eV_per_atom_of_its_element": {"Pd 4d": 0.17, "Cu 3d": 0.064, "Al 3p": 0.26}}, "ground_state": {"method": "r²SCAN", "program": "our DFT code", "energy_above_hull_meV_per_atom": 24, "magnetic_order": "none"}, "notes_on_the_results": {"notes": ["Within 1.5 eV of the Fermi level the density of states, per eV and atom and averaged over about 0.1 eV, is highest (0.47) at −1.15 eV. It stays above half of that from −1.88 to +0.42 eV, which reaches beyond those 1.5 eV. Within 1.5 eV of the Fermi level it is lowest (0.15) at +1.45 eV.", "The remaining notes are on the crystal's structure and ground state.", "The crystal's relaxation began in space group P2/m with 12 atoms in the primitive cell, and ended within 0.03 Å of the higher symmetry of space group Cmmm."]}, "run_times": {"this_property": ["Our DFT code, r²SCAN single point with density of states (12 atoms, 324 k-points, 1,760-point k-mesh for the density of states): 36 s on 16 vCPUs (AMD EPYC)."]}}